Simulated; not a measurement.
{"formula": "KPuP2S7", "space_group": "P2_1/c", "property": "electric field gradients and quadrupole couplings", "method": {"name": "r²SCAN", "program": "dft", "known_error": "In our tests on 74 crystals, none a known magnet or with a U, 83 quadrupole couplings lay typically 10% from the measured ones, but small ones can be far off, and in four salts with nearly degenerate d orbitals Fe's Mössbauer splittings were mostly 1.6 to 3 times too large."}, "notes": ["The gradients are for atoms at rest. Vzz is the tensor's principal value of largest size. A coupling is the size of eQVzz/h, for the isotope's tabulated quadrupole moment Q (Stone, IAEA, INDC(NDS)-0833, 2021). A site's number counts its element's sites in the structure's order.", "Spin–orbit coupling is left out, which can move the gradients at and beside Pu. In our tests it moved some heavy elements' by next to nothing, and Bi's in Bi₂Se₃ by over half.", "The gradients are those of the magnetic state, whose order, uneven filling of the orbitals or slight distortion can give a site a gradient or an asymmetry that the structure's symmetry forbids. Where it makes a site's atoms differ, the largest is given. An NQR line leaves out the hyperfine field of that order, which would split it.", "The remaining notes are on the crystal's structure and ground state.", "A partly filled 5f shell has several states in r²SCAN, and a calculation can end in one that is up to 0.1 eV per atom above the lowest, with another gap and another ranking of the magnetic orders.", "r²SCAN puts the filled 5f levels of plutonium too high and the empty ones too low, so the real gap may be much wider than r²SCAN's.", "With spin–orbit coupling a gap in r²SCAN is usually too narrow, so it needn't be nearer the real one than the gap without.", "r²SCAN can choose the wrong magnetic order, or give one to a crystal that really has none."], "caution": "The crystal's structure or ground state is in some doubt; see the notes after the results.", "values": {"sites": {"K": {"Vzz_1e21_V_per_m2": 0.31, "asymmetry": 0.55, "Vzz_axis": "at 74° to its shortest bond (to S)", "isotope": "39K", "quadrupole_coupling_size_MHz": 0.453, "highest_NQR_line_MHz": 0.238}, "Pu": {"Vzz_1e21_V_per_m2": null}, "P1": {"Vzz_1e21_V_per_m2": 3.41, "asymmetry": 0.43}, "P2": {"Vzz_1e21_V_per_m2": 2.74, "asymmetry": 0.28}, "S1": {"Vzz_1e21_V_per_m2": 18.0, "asymmetry": 0.11, "isotope": "33S", "quadrupole_coupling_size_MHz": 30.3, "highest_NQR_line_MHz": 15.2}, "S2": {"Vzz_1e21_V_per_m2": 17.7, "asymmetry": 0.03, "isotope": "33S", "quadrupole_coupling_size_MHz": 29.7, "highest_NQR_line_MHz": 14.8}, "S3": {"Vzz_1e21_V_per_m2": 18.0, "asymmetry": 0.22, "isotope": "33S", "quadrupole_coupling_size_MHz": 30.3, "highest_NQR_line_MHz": 15.3}, "S4": {"Vzz_1e21_V_per_m2": -20.5, "asymmetry": 0.65, "isotope": "33S", "quadrupole_coupling_size_MHz": 34.5, "highest_NQR_line_MHz": 18.4}, "S5": {"Vzz_1e21_V_per_m2": 18.2, "asymmetry": 0.21, "isotope": "33S", "quadrupole_coupling_size_MHz": 30.5, "highest_NQR_line_MHz": 15.3}, "S6": {"Vzz_1e21_V_per_m2": 17.1, "asymmetry": 0.18, "isotope": "33S", "quadrupole_coupling_size_MHz": 28.7, "highest_NQR_line_MHz": 14.4}, "S7": {"Vzz_1e21_V_per_m2": 17.3, "asymmetry": 0.09, "isotope": "33S", "quadrupole_coupling_size_MHz": 29.1, "highest_NQR_line_MHz": 14.6}}}, "structure": {"cell": {"a": 9.789, "b": 12.351, "c": 9.064, "beta": 90.4}, "sites": [["K", "4e", 0.1003, 0.1938, 0.1317], ["Pu", "4e", 0.3591, 0.6408, 0.6099], ["P", "4e", 0.2269, 0.6014, 0.9784], ["P", "4e", 0.3117, 0.0385, 0.804], ["S", "4e", 0.132, 0.7084, 0.1105], ["S", "4e", 0.1344, 0.5554, 0.7901], ["S", "4e", 0.1642, 0.5222, 0.4337], ["S", "4e", 0.2483, 0.0537, 0.5802], ["S", "4e", 0.3497, 0.1957, 0.8526], ["S", "4e", 0.4114, 0.6664, 0.929], ["S", "4e", 0.4796, 0.5571, 0.3227]], "relaxed_in": "r²SCAN", "starting_structure": "a measured one from the Crystallography Open Database"}, "ground_state": {"method": "r²SCAN", "program": "dft", "energy_above_hull_meV_per_atom": 0, "magnetic_order": "ferromagnetic", "kind_of_order_is_decided_in_this_method": false}, "notes_on_the_results": {"notes": ["In 10²¹ V/m², Vzz comes out as −15.2 (asymmetry 0.45) at Pu. That isn't given as a value, since the f shell may be partly filled, and this calculation can't be relied on for which of its orbitals are filled.", "The remaining notes are on the crystal's structure and ground state.", "The ground state's moments on plutonium are the spins alone, without the orbital moments that spin–orbit coupling brings. The real moments on plutonium, and their order, may be quite different, or they may vanish.", "The magnetic order is undecided, since the lowest states are too close to rank with confidence.", "The ground state's band edges weren't searched for again with spin–orbit coupling, so its gap with that may be too wide."]}, "run_times": {"this_property": ["r²SCAN single point with electric field gradients (44 atoms, 32 k-points, spin-polarised): 2.5 min on 16 vCPUs (AMD EPYC)."]}}